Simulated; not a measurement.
{"property": "binding energies and charge levels of a defect pair", "host": "crystalline InGaZnO₄, with Ga and Zn ordered in rows", "formula": "InGaZnO4", "space_group": "P2/m", "defect": "Al on a site of Ga next to a vacancy of Zn", "symbol": "Al_Ga–v_Zn", "method": "The defects' values and the gaps are calculated by DFT, and not measured. The main ones are the hybrid HSE06's, with PBE0's and r²SCAN's beside them where those were obtained. The program is the DFT code, a plane-wave PAW code, at 420 eV, with one mean-value k-point in each supercell. In every functional the cell is held at r²SCAN's lattice, and the host's sites and the distances between them are r²SCAN's. At each charge r²SCAN relaxed many starts in the small cell (sites, bonds made or broken, spins and random moves), and the best of those in the main cell. HSE06 then relaxed the best few at the charges that might be stable, with further starts where a carrier might settle on one atom. PBE0, whose gap is wider, relaxed HSE06's lowest states again. Charged cells have Kumagai and Oba's correction (Phys. Rev. B 89, 195205), by our own code, with the static permittivity. Band edges are the perfect crystal's in the same functional, a hybrid's from a coarse mesh plus r²SCAN's change to a fine one, and they aren't shifted to the measured gap. As a check of the size, r²SCAN's lowest structures were relaxed again in the large cell. There is no spin–orbit coupling, dispersion term or vibrational energy. Each run's spin is collinear and fixed. Open shells with no net spin were tried only on dangling bonds in a covalent crystal, or where some moments had turned over by themselves. Holes on separate anions were mostly tried only with parallel spins, so their net spin is undecided.", "known_error": "Against 60 measured levels of pairs, most of them in Si and none a deep one in an oxide, this method's HSE06 missed by 0.09 eV on average and by at most 0.42, so close levels or spins may be in the wrong order, and 14 of the 60 came out metastable or at or beyond a band's edge. Against 18 measured binding energies HSE06 missed by 0.21 eV on average and by at most 0.74, nearly always binding too strongly. Other functionals' values weren't checked against measurements. Levels in wide-gap oxides and nitrides are probably less sure, since they move with the share of exact exchange. The large cell moved about 95% of r²SCAN's levels and bindings by 0.09 eV or less, though it tends to move a layered host's further. Searching 61 defects again, with three times the random moves, found a lower state in HSE06 for 5 of them, by 0.2 to 0.5 eV, and at 7 of 183 stable charges.", "definitions": "The two parts are nearest neighbours of their kinds of site, and an interstitial lies beside its partner or on an atom beside it. A binding energy is the separate parts' energy less the pair's, so it's positive where they attract. At a fixed charge the parts share it in the cheapest way that their counted states allow, which may leave a hole (h⁺) or an electron (e⁻) to the crystal. At a given Fermi level each has its own stable charge, and electrons come and go at that level. A neutral defect is the lowest of its neutral state and its charged ones with their carriers given to the crystal, at the band's edge or self-trapped. Each charge has the lowest sites, shape and spin that were found for it, so a level may join states on unlike sites. Levels are thermodynamic. Stable charges, structures and unlabelled values are HSE06's. A level at or just beyond an edge is of a localised state, and may lie inside the real gap, above all where HSE06's is too narrow. Another functional's values are for the same charges, from its own valence band, and may lie outside its own gap. They're left out where no such state was obtained in it, or its lowest isn't counted. A state isn't counted if a carrier has over 30% of its weight spread on the far half of the atoms, so shallow, hydrogen-like levels are missing, and such a donor or acceptor shows as charged across the gap. Nor is one in which the host breaks down at an extreme charge, by joining its anions with more holes than the parts bring or by further atoms leaving their sites, though most that have a milder charge's shape do count, as do most pairs with v_O at +2. Such states weren't searched in full. A state's energy is its cell's less the perfect cell's, with its electrons exchanged at the valence band's top and no reservoir for its atoms. Its nearest atoms are in Å from its middle. An atom's moment is the spin in its share of the cell, which can be a neighbour's dangling bond's. A small v is a vacancy.", "notes_with_values_in_HSE06_unless_they_name_another_method": ["Some of these results are doubtful; see the notes after them."], "band_gap_eV": {"HSE06": 2.98, "PBE0": 3.68, "r2SCAN": 1.78}, "binding_energies": {"at_fixed_charge": [{"reaction": "Al_Ga(0) + v_Zn(+1) → Al_Ga–v_Zn(+1)", "binding_eV": {"HSE06": 0.04, "r2SCAN": 0.04}}, {"reaction": "Al_Ga(0) + v_Zn(-2) → Al_Ga–v_Zn(-2)", "binding_eV": {"HSE06": 0.06, "PBE0": 0.06, "r2SCAN": 0.05, "r2SCAN_in_the_large_cell": 0.04}}], "by_fermi_level_in_HSE06": [{"fermi_level": "the valence band's top", "reaction": "Al_Ga(0) + v_Zn(+1) → Al_Ga–v_Zn(+1)", "binding_eV": {"HSE06": 0.04}}, {"fermi_level": "mid-gap", "reaction": "Al_Ga(0) + v_Zn(-2) → Al_Ga–v_Zn(-2)", "binding_eV": {"HSE06": 0.06}}, {"fermi_level": "the conduction band's bottom", "reaction": "Al_Ga(0) + v_Zn(-2) → Al_Ga–v_Zn(-2)", "binding_eV": {"HSE06": 0.06}}], "between_neutral_defects_in_HSE06": {"binding_eV": {"HSE06": 0.04}, "with_their_carriers_in_the_crystal": []}}, "stable_charges_in_HSE06": [1, -2], "charge_transition_levels": [{"transition": "(+1/-2)", "above_valence_band_eV": {"HSE06": 1.19, "r2SCAN": 0.21}, "below_conduction_band_in_HSE06_eV": 1.79}], "levels_of_metastable_charges_between": [{"transition": "(+1/0)", "above_valence_band_eV": {"HSE06": 1.27, "r2SCAN": 0.02}, "below_conduction_band_in_HSE06_eV": 1.71}, {"transition": "(0/-1)", "above_valence_band_eV": {"HSE06": 1.21, "r2SCAN": 0.1}, "below_conduction_band_in_HSE06_eV": 1.77}, {"transition": "(-1/-2)", "above_valence_band_eV": {"HSE06": 1.09, "r2SCAN": 0.51}, "below_conduction_band_in_HSE06_eV": 1.89}], "parts_alone": {"Al_Ga": {"stable_charges_in_HSE06": [0], "charge_transition_levels": []}, "v_Zn": {"stable_charges_in_HSE06": [1, -2], "charge_transition_levels": [{"transition": "(+1/-2)", "above_valence_band_eV": {"HSE06": 1.2, "r2SCAN": 0.21}, "below_conduction_band_in_HSE06_eV": 1.78}], "levels_of_metastable_charges_between": [{"transition": "(+1/0)", "above_valence_band_eV": {"HSE06": 1.27}, "below_conduction_band_in_HSE06_eV": 1.72}, {"transition": "(0/-1)", "above_valence_band_eV": {"HSE06": 1.22, "PBE0": 1.6}, "below_conduction_band_in_HSE06_eV": 1.76}, {"transition": "(-1/-2)", "above_valence_band_eV": {"HSE06": 1.11, "PBE0": 1.49, "r2SCAN": 0.51, "r2SCAN_in_the_large_cell": 0.51}, "below_conduction_band_in_HSE06_eV": 1.88}]}}, "states": [{"method": "HSE06", "charge": 2, "stable_for_fermi_levels_eV": null, "net_spin_μB": 4, "structure": "One Al lies on a 5-fold site of Ga, with 4 O at 1.77 to 1.80 Å. A 5-fold site of Zn is empty, 3.39 Å from the Al. Its largest moments, in μB, are 0.90 on O, 0.87 on O, 0.86 on O and 0.84 on O.", "energy_eV": {"HSE06": 6568.145}, "of_which_Kumagai_Oba_correction_eV": 0.189}, {"method": "HSE06", "charge": 1, "stable_for_fermi_levels_eV": [0.0, 1.19], "net_spin_μB": 1, "structure": "One O lies between the sites, with 1 O at 1.30 Å and 1 In at 2.39 Å. One Al lies on a 5-fold site of Ga, with 5 O at 1.76 to 2.09 Å. A 5-fold site of Zn is empty, 1.32 Å from the O and 3.34 Å from the Al. A 4-fold site of O is empty, 1.32 Å from the O and 3.90 Å from the Al. The two empty sites are 1.98 Å apart. Those two atoms are 4.24 Å apart. Its largest moments, in μB, are 0.57 on O and 0.35 on O.", "energy_eV": {"HSE06": 6567.197}, "of_which_Kumagai_Oba_correction_eV": -0.055, "nearest_atoms": ["O 1.40 -0.33 -0.27", "Al -2.68 0.09 0.81", "O 2.20 -0.69 0.68", "O -1.25 -0.92 1.01", "O -4.25 -0.78 1.04", "O -2.72 1.92 0.92", "O -2.65 0.09 -1.12", "O 0.73 2.14 1.15", "O -2.73 0.13 2.89", "In -1.14 -0.92 -2.30", "In 2.43 -0.90 -2.35", "In 0.66 2.19 -2.34", "O 0.78 0.14 3.14", "O 2.23 1.05 -3.12", "O -0.93 1.01 -3.24", "O 0.63 -1.70 -3.23", "O 2.32 -2.76 -1.24", "O 4.03 0.14 -1.18", "Ga 4.02 0.22 0.75", "Zn 2.27 -2.87 0.74"], "next_state_found": {"method": "HSE06", "higher_by_eV": {"HSE06": 1.1}, "net_spin_μB": 3, "structure": "One Al lies on a 5-fold site of Ga, with 4 O at 1.78 to 1.80 Å. A 5-fold site of Zn is empty, 3.35 Å from the Al. Its largest moments, in μB, are 0.85 on O, 0.84 on O, 0.81 on O and 0.10 on O."}}, {"method": "HSE06", "charge": 0, "stable_for_fermi_levels_eV": null, "net_spin_μB": 0, "structure": "One O lies between the sites, with 1 O at 1.46 Å and 1 In at 2.10 Å. One Al lies on a 5-fold site of Ga, with 5 O at 1.76 to 2.09 Å. A 5-fold site of Zn is empty, 1.49 Å from the O and 3.35 Å from the Al. A 4-fold site of O is empty, 1.12 Å from the O and 3.91 Å from the Al. The two empty sites are 1.98 Å apart. Those two atoms are 4.32 Å apart.", "energy_eV": {"HSE06": 6568.47}, "of_which_Kumagai_Oba_correction_eV": 0}, {"method": "HSE06", "charge": -1, "stable_for_fermi_levels_eV": null, "net_spin_μB": 1, "structure": "One Al lies on a 5-fold site of Ga, with 5 O at 1.81 to 1.99 Å. A 5-fold site of Zn is empty, 3.13 Å from the Al. Its largest moments, in μB, are 0.85 on O.", "energy_eV": {"HSE06": 6569.683}, "of_which_Kumagai_Oba_correction_eV": 0.301}, {"method": "HSE06", "charge": -2, "stable_for_fermi_levels_eV": [1.19, 2.98], "net_spin_μB": 0, "structure": "One Al lies on a 5-fold site of Ga, with 5 O at 1.76 to 2.10 Å. A 5-fold site of Zn is empty, 3.35 Å from the Al.", "energy_eV": {"HSE06": 6570.777}, "of_which_Kumagai_Oba_correction_eV": 0.856, "nearest_atoms": ["Al 0.85 1.44 -0.04", "O 1.03 -0.30 -0.26", "O 2.39 2.37 -0.29", "O -0.71 2.39 -0.19", "O 0.83 1.45 1.85", "O -0.82 -1.42 2.08", "O 0.84 1.49 -2.14", "O -2.67 -0.47 -0.43", "O -0.92 -3.51 -0.44", "O -0.95 -1.50 -2.49"]}], "search": {"charges_tried": [-4, -3, -2, -1, 0, 1, 2], "r2SCAN_relaxations_in_the_small_cell": 288, "r2SCAN_relaxations_in_the_main_cell": 34, "HSE06_relaxations": 33}, "host_crystal": {"lattice": "relaxed in r²SCAN", "primitive_cell_Å": ["6.6339 0.0247 0.0277", "-1.6478 2.8541 0.0000", "1.6985 0.9806 8.6079"], "atoms_Å": ["Ga 1.6543 2.8578 0.0470", "In 1.6927 2.8800 5.5759", "Ga 0.0327 1.9216 2.4968", "O 1.6350 2.8467 2.2002", "O 0.0520 1.9327 0.3436", "O 6.6606 1.9428 4.4664", "O 5.0066 0.9878 6.7130", "Zn 1.6929 0.9774 8.5639", "In 5.0097 2.8923 5.5897", "Zn 3.3403 1.9285 2.5878", "O 5.0529 2.9173 2.3209", "O 3.2680 1.8868 0.2505", "O 3.3670 1.9440 4.5695", "O 1.6662 0.9620 6.5822"], "static_permittivity_in_r2SCAN_xx_yy_zz": [9.2, 9.1, 17.2], "supercells": {"small": {"atoms": 84, "nearest_image_Å": 9.9}, "main": {"atoms": 168, "nearest_image_Å": 13.2, "matrix": [[-2, -3, 1], [0, 3, -1], [-1, -3, -1]], "k_point": [0.147, 0.187, -0.292]}, "large": {"atoms": 336, "nearest_image_Å": 17.3}}}, "notes_on_the_results": {"notes_with_values_in_HSE06_unless_they_name_another_method": ["Al_Ga–v_Zn(+1) has more of the host's atoms off their sites than at -2, so its further carriers may be held by the rearranged host as much as by the defect.", "Al_Ga–v_Zn(+1) wasn't searched in full, and its shape wasn't carried to further charges.", "Al_Ga–v_Zn(0) has more of the host's atoms off their sites than at -2, so its further carriers may be held by the rearranged host as much as by the defect.", "In HSE06, for Fermi levels from 0.00 to 0.72 eV, the atoms of Al_Ga–v_Zn are lowest at the charge +2, by up to 0.72 eV, with an atom on or near another's site. That is taken as another defect and isn't counted, so the charges that are given as stable there are only metastable. There: One O lies 0.96 Å from a 5-fold site of Zn, with 2 O at 1.42 to 1.43 Å. One Al lies on a 5-fold site of Ga, with 4 O at 1.76 to 1.81 Å. A 4-fold site of O is empty, 1.54 Å from the O and 5.10 Å from the Al. Those two atoms are 3.75 Å apart.", "v_Zn(+1) has more of the host's atoms off their sites than at -2, so its further carriers may be held by the rearranged host as much as by the defect.", "v_Zn(+1) wasn't searched in full, and its shape wasn't carried to further charges or to pairs, so a pair's binding against it may be too weak.", "v_Zn(0) has more of the host's atoms off their sites than at -2, so its further carriers may be held by the rearranged host as much as by the defect.", "v_Zn(+2) has a state in which atoms of the host have joined or left their sites to take the further holes, which isn't counted. It would lie under the less positive charges for a Fermi level below 0.72 eV."]}, "run_times": ["search of many r²SCAN relaxations, four at a time, in the small cell, 11 runs (83 to 84 atoms): 481 to 2,416 s each on 16 vCPUs (AMD EPYC, Intel Xeon).", "r²SCAN relaxation, in the main cell, 35 runs: 78 to 658 s each on 8 vCPUs (AMD EPYC, Intel Xeon).", "HSE06 band edges, in the primitive cell (14 atoms): 20 s on 32 vCPUs (AMD EPYC).", "r²SCAN band edges, in the primitive cell, 2 runs (14 atoms): 8 to 75 s each on 32 vCPUs (AMD EPYC).", "HSE06 relaxation, in the main cell, 34 runs: 7 to 37 s each on one H100.", "r²SCAN relaxation, in the large cell: 64 s on 32 vCPUs (AMD EPYC).", "r²SCAN relaxation, in the large cell, 2 runs: 7 to 11 s each on one H100.", "PBE0 relaxation, in the main cell, 5 runs: 7 to 14 s each on one H100.", "PBE0 band edges, in the primitive cell (14 atoms): 19 s on 32 vCPUs (AMD EPYC)."]}